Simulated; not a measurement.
{"property": "core-level binding energies and their shifts (XPS)", "surface": "amorphous Al₂O₃ with 7.2 OH per nm²", "species": "TaF5 (tantalum pentafluoride), adsorbed whole. Its Ta is bonded to 3 O of the surface; 1 of its F is bonded to 1 Al of the surface. It accepts 1 hydrogen bond. Within the slab 1 O–H bond opened and 1 O–H bond formed.", "series": ["Core levels after adsorption of compounds of Ta on amorphous Al₂O₃ with 7.2 OH per nm², changing the ligands", "Core levels after adsorption of TaF5 on hydroxylated amorphous oxides, changing the oxide"], "slab": "The slab was cut from a glass that the learned potential PET-MAD-S 1.6 quenched from the melt, and that r²SCAN+rVV10 relaxed to zero stress. Its lower part is held, and carries three split water molecules. That potential placed the water, and annealed the slab, and r²SCAN+rVV10 then chose among several forms. Here its cell has 36 Al, 61 O, 14 H, Ta and 5 F in all, on 1.11 nm², which makes 0.90 of the added species per nm². This is one patch of 1.1 nm² of one glass, whose sites differ from each other and from other patches'. The clean face is metastable, as a rearranged form of a slab of 111 atoms lies about 1.0 eV lower in r²SCAN+rVV10.", "definition": "A binding energy is the energy that takes one electron out of that atom's core shell, with the other electrons relaxed and the nuclei held, as in the main line of an X-ray photoelectron spectrum (XPS). It counts from the clean face's vacuum level, with the substrate's own lines held where they are on the clean face, as spectra are aligned in practice. A measured spectrum counts from the sample's Fermi level, and so lies several eV lower, so it's the distances between the lines here, the substrate's included, that compare with one. A shift is this line less the other, so that a positive one is a higher binding energy. Its initial-state part is the change in the depth of the shell's Kohn–Sham level without a hole, and its final-state part is the rest, which is negative where the hole is better screened. Satellites, multiplets and vibrations are left out.", "method": "Plane-wave PAW DFT in VASP 6.6.1, in r²SCAN, HSE06 and PBEsol, all on that one structure, with a cutoff of 450 eV, real-space projectors, Gaussian smearing of 0.05 eV, the Γ point, and the Coulomb kernel cut off across the vacuum. The PAW files are Al_GW, O, H, Ta_pv and F. Each energy is the difference of two self-consistent total energies, with and without the hole (ΔSCF). The hole is spherical and has no spin, and the rest of the core is frozen. The runs have no spin. The electron leaves the slab. Our own classical correction turns the thin slab, with a hole in every cell, into a thick solid with one hole. It treats the hole as a charge in a layered dielectric (after Komsa and Pasquarello, Phys. Rev. Lett. 110, 095505, 2013), whose permittivity is the slab's own answer to a field in r²SCAN. With a hole the bands' fillings are held, with few or no empty bands, so VASP's warnings of too few bands and of their order are expected. The energy is minimised until a step gains under 3 meV, or for at most 16 steps (twice, if those still gain over 30), in PBEsol from the ground state's orbitals, and then in each other functional from the last one's. That aims at the state which grows out of the ground state, though where the hole pulls an empty level down, electrons can drift into it. Charges are Bader's, from critic2, and count the hole's own. They're only a rough guide to a shift, since a hole makes its atom's basin swell, and the border between two atoms of one element moves easily. So a species' gain of Bader electrons overstates what the hole draws from the slab, most of all where its atom is bonded to the surface. A bond here is a distance within about 0.4 Å of the sum of two covalent radii.", "scale": "The calculation gives only differences, so each functional is made to match one measured line of each element, which no shift depends on: Ta 4f7/2 at 21.6 eV from the Fermi level in tantalum (as given by the X-Ray Data Booklet), with HSE06 made to match r²SCAN on TaCl5 gas instead; F 1s at 694.31 eV in HF gas (as given by Beach, 1985); O 1s at 539.9 eV in H2O gas (as given by Ozaki et al., 2016); Al 2p3/2 at 72.7 eV from the Fermi level in aluminium (as given by Preobrajenski et al., 2021), with HSE06 made to match r²SCAN on AlCl3 gas instead. ", "known_errors": "Our lab check was on OH, water and small molecules on oxides, half of them on TiO₂. r²SCAN missed 14 measured shifts between two lines of one element in one sample by 0.30 eV on average, or 11% of their mean size (HSE06 by 0.31 eV and PBEsol by 0.29 eV), and by 1.1 at most, and had the right sign in 14 of the 14 of 0.2 eV or more. It missed 4 distances between lines of unlike elements by 0.34 eV on average, or 0.16% (HSE06 by 0.26 eV and PBEsol by 0.53 eV), and by 0.5 at most. That met our own marks. It had no case like this one, with such a species on this sort of substrate, so these values' errors may be larger. A transition metal's own line in a compound is less sure: r²SCAN missed 6 measured shifts of Ti, Cr, Fe and Co between gases by 0.45 eV on average, or 18% (HSE06 by 0.30 eV). The scale of Ta and Al is set in a metallic crystal, and carries over to other materials less well. On such scales r²SCAN's binding energies of gases were off from measurements by -0.1 to +0.1 eV for Sn, -1.2 to -0.3 eV for Ti, -1.1 to -0.3 eV for Cr, +0.3 to +0.4 eV for Fe and +0.2 to +0.9 eV for Co (at most 0.3%), and no other element was tested. A distance between such a line and another element's has that error too, and shifts between like compounds should be surer. On the molecules by which we chose the PAW files, r²SCAN's shifts differed on average from those of all-electron PySCF, whose whole core relaxes, by 0.19 eV for Ta (6%; 3 molecules; 0.07 eV in the final-state part alone), 0.03 eV for F (3%; 8 molecules; 0.01 eV in the final-state part alone), 0.03 eV for O (2%; 8 molecules; 0.05 eV in the final-state part alone) and 0.15 eV for Al (6%; 6 molecules; 0.09 eV in the final-state part alone). In tests on a few insulators and semiconductors, a line moved by 0.03 eV on average and 0.16 at most with the holes twice as far apart, at the same coverage (21 holes, in PBEsol); by 0.03 eV on average and 0.10 at most with a thicker slab (9 holes, in PBEsol); by 0.01 eV on average and 0.08 at most with a finer k-mesh (15 holes, in PBEsol); by 0.03 eV on average and 0.13 at most with a cutoff of 600 eV and exact projectors (9 holes, in r²SCAN). Between our thin slabs of one compound, the distance of the substrate's own lines from each other varies by up to about 0.4 eV (0.7 in SrTiO₃). No shift of a surface species from a free molecule was checked against measurements, and such a one also has the error of the face's vacuum level. The lines are for this coverage, and include the field of the species in the other cells. In three PBEsol tests outside metals, a quarter of the coverage moved a line by 0.14 to 0.37 eV, or 14 to 27% of the species' change to the vacuum level. A line also depends on its structure: bonds 0.02 Å shorter moved one molecule's Hf 4f by 0.22 eV.", "not_calculated": "The lines of 2 further sorts of atom in or beside the species.", "substrate": {"about": "Its own lines are of a hole on one atom near the clean slab's middle, which is only 5 Å under its outermost atoms, moved by their initial-state shifts to the mean of that element's atoms there.", "binding_energy_eV": {"Al 2p3/2": {"r²SCAN": 79.2, "HSE06": 79.16, "PBEsol": 78.93}, "O 1s": {"r²SCAN": 536.03, "HSE06": 535.99, "PBEsol": 536.04}}, "standard_deviation_of_those_atoms'_levels_in_r²SCAN_eV": {"Al": 0.38, "O": 0.44}, "electronic_permittivity_in_the_slab's_middle_in_r²SCAN": 2.8, "change_of_the_vacuum_level_from_the_clean_face's_in_r²SCAN_eV": 1.16}, "lines": [{"line": "Ta 4f7/2", "atom": "Ta1", "which_is": "Ta in TaF5, bonded to 5 F, and to 3 O of the surface", "atoms_like_it_with_itself": 1, "bond_lengths_ang": {"F": [1.87, 1.88, 1.89, 1.94, 2.15], "surface O": [2.21, 2.24, 2.67]}, "height_over_the_clean_face's_outermost_heavy_atom_ang": 0.4, "binding_energy_eV": {"r²SCAN": 32.69, "HSE06": 32.83, "PBEsol": 32.0}, "shifts": [{"from": "free TaF5's Ta bonded to 5 F", "eV": {"r²SCAN": -3.29, "HSE06": -3.31, "PBEsol": -3.33}, "initial-state_part_in_r²SCAN_eV": -1.7, "final-state_part_in_r²SCAN_eV": -1.59}], "in_r²SCAN": {"bader_charge_without_and_with_the_hole_e": [3.12, 3.05], "species'_gain_of_bader_electrons_with_the_hole": 0.41, "correction_for_the_hole's_images_already_included_eV": 3.0}}, {"line": "F 1s", "atom": "F2", "which_is": "F in TaF5, bonded to Ta, and to Al of the surface", "atoms_like_it_with_itself": 1, "bond_lengths_ang": {"Ta": [2.15], "surface Al": [1.79]}, "height_over_the_clean_face's_outermost_heavy_atom_ang": -0.2, "binding_energy_eV": {"r²SCAN": 690.22, "HSE06": 690.19, "PBEsol": 690.17}, "shifts": [{"from": "free TaF5's F bonded to Ta (the mean of 5 such atoms, at 693.10 eV in r²SCAN, which lie from 692.56 to 693.46)", "eV": {"r²SCAN": -2.88, "HSE06": -2.93, "PBEsol": -2.91}, "initial-state_part_in_r²SCAN_eV": -2.15, "final-state_part_in_r²SCAN_eV": -0.73}], "in_r²SCAN": {"bader_charge_without_and_with_the_hole_e": [-0.8, -0.03], "species'_gain_of_bader_electrons_with_the_hole": 0.16, "correction_for_the_hole's_images_already_included_eV": 2.93}}, {"line": "F 1s", "atom": "F3", "which_is": "F in TaF5, bonded to Ta", "atoms_like_it_with_itself": 4, "bond_lengths_ang": {"Ta": [1.88]}, "height_over_the_clean_face's_outermost_heavy_atom_ang": 2.0, "binding_energy_eV": {"r²SCAN": 689.54, "HSE06": 689.51, "PBEsol": 689.52}, "shifts": [{"from": "free TaF5's F bonded to Ta (the mean of 5 such atoms, at 693.10 eV in r²SCAN, which lie from 692.56 to 693.46)", "eV": {"r²SCAN": -3.56, "HSE06": -3.61, "PBEsol": -3.56}, "initial-state_part_in_r²SCAN_eV": -2.51, "final-state_part_in_r²SCAN_eV": -1.05}], "in_r²SCAN": {"bader_charge_without_and_with_the_hole_e": [-0.63, 0.05], "species'_gain_of_bader_electrons_with_the_hole": 0.21, "range_of_the_like_atoms'_initial-state_shifts_from_this_one_eV": [-0.03, 0.21], "correction_for_the_hole's_images_already_included_eV": 3.18}}, {"line": "O 1s", "atom": "O4", "which_is": "surface O bonded to H and 2 Al, and to Ta of the species", "atoms_like_it_with_itself": 1, "bond_lengths_ang": {"H": [0.99], "Al": [1.82, 1.9], "species Ta": [2.67]}, "hydrogen_bonds": ["donated to O, 1.79 Å from the H"], "height_over_the_clean_face's_outermost_heavy_atom_ang": -1.4, "binding_energy_eV": {"r²SCAN": 536.97, "HSE06": 536.95, "PBEsol": 536.94}, "shifts": [{"from": "the substrate's own line", "eV": {"r²SCAN": 0.94, "HSE06": 0.96, "PBEsol": 0.9}, "initial-state_part_in_r²SCAN_eV": 0.38, "final-state_part_in_r²SCAN_eV": 0.56}], "in_r²SCAN": {"bader_charge_without_and_with_the_hole_e": [-1.51, -0.91], "correction_for_the_hole's_images_already_included_eV": 2.8}}, {"line": "Al 2p3/2", "atom": "Al5", "which_is": "surface Al bonded to 5 O, and to F of the species", "atoms_like_it_with_itself": 1, "bond_lengths_ang": {"O": [1.86, 1.89, 1.9, 1.9, 2.06], "species F": [1.79]}, "height_over_the_clean_face's_outermost_heavy_atom_ang": -2.0, "binding_energy_eV": {"r²SCAN": 79.7, "HSE06": 79.68, "PBEsol": 79.39}, "shifts": [{"from": "the substrate's own line", "eV": {"r²SCAN": 0.5, "HSE06": 0.52, "PBEsol": 0.45}, "initial-state_part_in_r²SCAN_eV": 0.33, "final-state_part_in_r²SCAN_eV": 0.17}], "in_r²SCAN": {"bader_charge_without_and_with_the_hole_e": [2.52, 3.0], "correction_for_the_hole's_images_already_included_eV": 2.74}}, {"line": "O 1s", "atom": "O6", "which_is": "surface O bonded to H and 2 Al", "atoms_like_it_with_itself": 1, "bond_lengths_ang": {"H": [1.0], "Al": [1.79, 1.8]}, "hydrogen_bonds": ["donated to O, 1.78 Å from the H"], "height_over_the_clean_face's_outermost_heavy_atom_ang": -2.5, "binding_energy_eV": {"r²SCAN": 538.22, "HSE06": 538.22, "PBEsol": 538.12}, "shifts": [{"from": "the substrate's own line", "eV": {"r²SCAN": 2.19, "HSE06": 2.23, "PBEsol": 2.08}, "initial-state_part_in_r²SCAN_eV": 1.5, "final-state_part_in_r²SCAN_eV": 0.69}], "in_r²SCAN": {"bader_charge_without_and_with_the_hole_e": [-1.55, -0.91], "correction_for_the_hole's_images_already_included_eV": 2.66}}, {"line": "O 1s", "atom": "O7", "which_is": "surface O bonded to 3 Al, and to Ta of the species", "atoms_like_it_with_itself": 1, "bond_lengths_ang": {"Al": [1.87, 1.9, 2.02], "species Ta": [2.21]}, "height_over_the_clean_face's_outermost_heavy_atom_ang": -1.7, "binding_energy_eV": {"r²SCAN": 536.12, "HSE06": 536.14, "PBEsol": 536.17}, "shifts": [{"from": "the substrate's own line", "eV": {"r²SCAN": 0.09, "HSE06": 0.15, "PBEsol": 0.12}, "initial-state_part_in_r²SCAN_eV": 0.22, "final-state_part_in_r²SCAN_eV": -0.13}], "in_r²SCAN": {"bader_charge_without_and_with_the_hole_e": [-1.56, -0.92], "correction_for_the_hole's_images_already_included_eV": 2.8}}], "agreement_of_the_functionals": {"shifts_whose_sign_they_agree_on": 6, "shifts_whose_sign_they_disagree_on": 0, "other_shifts_within_0.1_eV_of_zero_in_one_or_more": 1, "their_mean_span": "0.07 eV, or 4% of the shifts' mean size"}, "clean_face's_top_atoms'_binding_energies_in_r²SCAN_eV": ["O bonded to H and 2 Al, 1.3 Å deep: 537.32", "O bonded to H and 2 Al, 2.4 Å deep: 537.54", "Al bonded to 5 O, 1.4 Å deep: 79.40", "Al bonded to 5 O, 3.2 Å deep: 79.84", "O bonded to H and Al, 0.0 Å deep: 536.31", "O bonded to H and Al, 0.5 Å deep: 537.19", "O bonded to H and 3 Al, 2.9 Å deep: 537.35", "Al bonded to 6 O, 2.8 Å deep: 79.67", "O bonded to 3 Al, 2.8 Å deep: 535.97", "O bonded to 3 Al, 2.8 Å deep: 536.76", "Al bonded to 4 O, 3.0 Å deep: 79.31", "O bonded to 2 Al, 2.5 Å deep: 535.84"], "structure": {"about": "In Å, with z along the outward normal. The atoms with lines are numbered, and the rest of the species and the slab's nearest atoms follow.", "cell_ang": [[10.363, 0.0, 0.0], [-0.074, 10.699, 0.0], [0.0, 0.0, 24.0]], "atoms": ["Ta1 0.00 0.00 0.00", "F2 -1.91 0.79 -0.62", "F3 0.74 -0.63 1.61", "O4 -0.16 2.00 -1.77", "Al5 -1.59 0.92 -2.37", "O6 3.83 -1.06 -2.89", "O7 -0.43 -0.56 -2.10", "F 1.74 0.52 -0.52", "F -0.21 1.59 0.97", "F -1.35 -1.31 0.45", "H -0.40 2.83 -1.30", "H 2.92 -1.43 -2.73", "Al 3.47 0.62 -3.39", "Al 4.75 -2.23 -3.91", "Al 0.83 2.23 -3.29", "O -3.10 -0.07 -2.83", "Al 0.07 -2.36 -2.03", "O -2.67 2.39 -2.87", "H -1.91 -2.83 -0.64", "Al 0.49 -0.44 -3.89", "O -0.55 1.12 -4.14", "O 0.95 -1.95 -0.55", "H 1.06 -2.48 0.25", "O 1.33 -1.92 -3.34", "Al -3.99 1.37 -3.38", "H 2.10 3.41 -1.62", "O -1.48 -3.23 -1.41", "O -0.32 3.82 -3.75", "O 1.77 0.70 -3.23", "O 3.52 -3.33 -4.38", "O -1.41 -1.67 -4.39", "O -0.66 4.56 -0.87", "O 5.75 -1.19 -4.91", "O 2.24 3.22 -2.56"]}, "run_times": ["the ground state of a slab in VASP, in PBEsol and then r²SCAN and then HSE06, with its answer to a field (117 atoms): 792 s on 16 vCPUs (Intel Xeon).", "a core hole of a slab in VASP, in PBEsol and then r²SCAN and then HSE06, 7 runs (117 atoms): 416 to 653 s each on 16 vCPUs (AMD EPYC, Intel Xeon)."]}